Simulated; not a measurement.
{"formula": "Co2(OH)3Br", "space_group": "C2/m", "property": "magnetic ground state among collinear orders", "method": {"name": "r²SCAN+U (U = 2.3 eV on Co)", "program": "dft", "known_error": "On oxides and halides with a U in our tests, it told rightly whether a magnet has a net moment or is an antiferromagnet in 158 of 184, missed measured ordered moments by 0.3 μB on average, and gave an order to 10 of 11 that really have none. Its competing phases and elements may have used one too. Put on one zero, their energies agreed within 0.13 meV per atom in nine of ten, but about one magnetic run in fifty ended in another state."}, "notes": ["The moments are spins alone, and a site's is that within a sphere whose radius is about 0.4 of its atom's shortest bond.", "A label such as Co1 counts that element's sites, in the structure's order.", "In our tests on oxides, the gap in r²SCAN with a U missed measured ones by 0.5 eV on average, and was about as often too wide as too narrow.", "With a U, an order of the d orbitals can distort a crystal far more than it really does."], "caution": "Some of these results are doubtful; see the notes after them.", "structure": {"cell": {"a": 10.522, "b": 7.024, "c": 6.313, "beta": 117.56}, "sites": [["Co", "2a", 0, 0, 0], ["Co", "2c", 0, 0, 0.5], ["Co", "4e", 0.25, 0.25, 0], ["O", "4i", 0.2303, 0, 0.1526], ["O", "8j", 0.037, 0.1907, 0.7726], ["H", "4i", 0.2727, 0, 0.3249], ["H", "8j", 0.0279, 0.2978, 0.2709], ["Br", "4i", 0.2898, 0, 0.7078]], "relaxed_in": "r²SCAN+U (U = 2.3 eV on Co)", "starting_structure": "a calculated one from the Materials Cloud three-dimensional crystals database, as copied in the data set Massive Atomic Diversity"}, "values": {"magnetic_order": "ferrimagnetic", "kind_of_order_is_decided_in_this_method": false, "net_moment_μB_per_formula_unit": 3.0, "magnetisation_T": 0.34, "site_moments_μB": {"Co1": 2.65, "Co2": -2.59, "Co3": 2.59, "O1": 0.05}, "list_of_orders": [{"order": "the ground state's order (spins opposed in all of the Co1–Co2 pairs at 3.16 Å, none of the Co1–Co3 pairs at 3.16 Å and none of the Co3–Co3 pairs at 5.26 Å)", "energy_meV_per_magnetic_atom": -3.3}, {"order": "spins opposed in all of the Co1–Co2 pairs at 3.16 Å, half of the Co1–Co3 pairs at 3.16 Å and none of the Co3–Co3 pairs at 5.26 Å", "energy_meV_per_magnetic_atom": -3.3}, {"order": "spins opposed in half of the Co1–Co2 pairs at 3.16 Å, half of the Co1–Co3 pairs at 3.16 Å and all of the Co3–Co3 pairs at 5.26 Å", "energy_meV_per_magnetic_atom": -3.3}, {"order": "parallel spins", "energy_meV_per_magnetic_atom": 0}]}, "ground_state": {"method": "r²SCAN+U", "program": "dft", "energy_above_hull_meV_per_atom": 0}, "notes_on_the_results": {"notes": ["By their coarse meshes of k-points, the list's energies can be several meV off.", "The crystal's structure is within 0.1 Å of space group R-3m.", "The crystal's relaxation began in space group R-3m with 18 atoms in the primitive cell, and didn't keep that symmetry.", "The magnetic order is undecided, since the lowest states are too close to rank with confidence. One of them has opposed spins and no net moment, and the values are for another. Spins are opposed in all of the Co1–Co2 pairs at 3.16 Å and in none of the Co1–Co3 pairs at 3.16 Å.", "This is the lowest state found from 20 collinear starts. The list's distances and energies, per Co, are from rougher runs with fewer k-points, on the structure relaxed from parallel spins. With the full k-points, and relaxed only where that promised a gain, this state lies 3.3 meV per Co below parallel spins. Relaxing this order promised next to no gain, so its structure is the one to which the parallel start relaxed. The gap depends on the order: in r²SCAN+U and on the same k-points, another state, with opposed spins and no net moment, has a gap that is 0.24 eV wider. The list leaves out further states, from −2.6 up.", "The electrons with a U may settle in several states, and this is the lowest that a search found in this cell. The orbitals with a U have less symmetry than the starting structure, and the atoms were free to follow. A run that starts from free atoms' orbitals, with high parallel spins, ends instead in a metal. That lies 53 meV per atom above the lowest state that a search of the orbitals finds, with both on a starting guess that a learned potential had relaxed and DFT hadn't."]}}